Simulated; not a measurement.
{"formula": "SnS2", "space_group": "P6_3mc", "property": "point defect", "of": {"defect": "Al on Sn's site"}, "method": {"name": "DD-RSH-CAM supercell at one k-point, with the atoms held where r²SCAN+rVV10 left them after a search in PBEsol, and corrected for its size", "program": "VASP 6.6.1, with our DFT code for the band gap and the permittivities, and pydefect 0.10.1 for the correction", "known_error": "Four deep acceptors' levels were 0.4 to 1.2 eV deeper than measured."}, "notes": ["Charges from +1 to −1 were calculated, in a supercell of 54 atoms whose images lie 11.0 Å apart. There, at one mean-value k-point, away from Γ, VASP relaxed seven defect structures with PBEsol, and then, with r²SCAN+rVV10, the best at each charge that the defect held. A relaxation stops, often at its first step in the second functional, once it is predicted to gain under 4 meV more in the first or 8 meV in the second, and that gain is counted. One that runs out of steps may have up to 50 meV left. The size correction (after Kumagai and Oba) uses a static permittivity of 5.5 to 16.8 by axis.", "VASP then ran DD-RSH-CAM on four of the defect's structures and on the perfect cell, with the atoms held. Those are the states that were stable in r²SCAN or might become so, and the hybrid hasn't tested any other charge. The valence-band top is the perfect cell's highest level, moved by r²SCAN's step from its k-point to the true top, and the gap of 2.5 eV is DD-RSH-CAM's by our DFT code. These values leave out spin–orbit coupling, which hardly changes the ground state's gap. DD-RSH-CAM's share of exact exchange falls from 100% at short range to 15% at long range, which is the inverse of the crystal's electronic permittivity, and is half way between at 0.4 Å.", "This Al has no valence electron left to give once the defect's charge is −1, so at +1 the further holes are on the host's atoms, some of which may have formed a new bond. Only the nearest neighbours are listed, so longer bonds may be left out.", "The remaining notes are on the crystal's structure and ground state.", "The gap in r²SCAN+rVV10 is typically 20 to 30% too narrow, by our tests."], "caution": "Some of these results are doubtful; see the notes after them.", "values": {"host_band_gap_eV": 2.53, "stable_charges": [1, -1], "further_charges_may_be_stable": true, "transition_levels": [{"charges": "+1/-1", "above_valence_band_eV": 0.89, "below_conduction_band_eV": 1.64}]}, "structure": {"cell": {"a": 3.661, "c": 11.943}, "sites": [["Sn", "2b", "1/3", "2/3", 0], ["S", "2a", 0, 0, 0.1227], ["S", "2b", "1/3", "2/3", 0.3774]], "relaxed_in": "r²SCAN+rVV10", "starting_structure": "a calculated one from the Materials Project"}, "ground_state": {"method": "r²SCAN+rVV10", "program": "our DFT code", "energy_above_hull_meV_per_atom": 0, "magnetic_order": "none"}, "notes_on_the_results": {"notes": ["As the Fermi level rises through the gap, the defect's charge goes from +1 to −1. (+1/−1) lies 0.89 eV above the valence-band top and 1.64 eV below the conduction-band bottom. It takes more than one electron at once, but there the charge 0 lies 0.06 eV higher, so near that a negative U isn't shown.", "Counting from the valence-band top, the study from r²SCAN+rVV10's energies, in HSE06's gap of 2.2 eV, has (+1/0) unsettled at 0.42 eV; (0/−1) at 0.75 eV. That puts (0/−1) 1.40 eV below HSE06's conduction-band bottom. That study's energy at a charge of 0 isn't plain r²SCAN's, whose self-interaction tends to spread a carrier. The trapped hole's energy is taken from its orbital, as calculated in the same structure without that carrier.", "At a charge of −1, it has 6 S at 2.45 to 2.48 Å, where Sn had 6 S at 2.57 Å. At a charge of +1, it has 6 S at 2.29 to 2.51 Å, where Sn had 6 S at 2.57 Å, and lies 0.4 Å off the site, and 2 S atoms have moved 0.7 Å towards the defect's site.", "With self-interaction taken out, the study in r²SCAN traps a hole 0.75 eV from the valence-band top, at a charge of 0. Methods can differ by half an eV or more on such a carrier, even on one structure."]}, "run_times": {"this_property": ["Our DFT code, r²SCAN DFPT permittivity and Born charges with their ground state (6 atoms, 192 k-points, further k-points of its own for the field's response): 1.7 min on 4 vCPUs (Intel Xeon).", "Our DFT code, RPA@r²SCAN dielectric matrix at one q-point with its ground state (6 atoms, 9 k-points, 1,244 empty bands, 150 eV screening cutoff): 24 s on 16 vCPUs (AMD EPYC).", "Our DFT code, DD-RSH-CAM single point (6 atoms, 98 k-points): 20 s on 16 vCPUs (AMD EPYC).", "Our DFT code, DD-RSH-CAM's screened stand-in single point with band energies (6 atoms, 98 k-points, bands at 4 k-points): 39 s on 16 vCPUs (AMD EPYC).", "Our DFT code, r²SCAN single point, 2 runs (6 atoms): 9 s (98 k-points) and 13 s (400 k-points) on 4 vCPUs (Intel Xeon).", "Our DFT code, r²SCAN single point with band energies, 4 runs (6 atoms): from 7 s (192 k-points, bands at 4 k-points) to 19 s (98 k-points, bands at 64 k-points) on 4 vCPUs, summing to 45 s.", "Our DFT code, HSE06 single point with band energies (6 atoms, 98 k-points, bands at 4 k-points): 38 s on 16 vCPUs (AMD EPYC).", "Our DFT code, r²SCAN DFPT Γ-point phonons, permittivity and Born charges with their ground state (6 atoms, 192 k-points, further k-points of its own for the field's response): 18 s on 16 vCPUs (AMD EPYC).", "pydefect, finite-size charge corrections, 14 runs: 2 to 5 s each on 4 vCPUs (AMD EPYC), summing to 38 s.", "Its runs, timed or not, include those on the perfect crystal, and the semilocal search for the defect's structures."]}}